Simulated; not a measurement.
{"formula": "TiAgIn2", "space_group": "P4/mmm", "property": "magnetic moments under pressure", "method": {"name": "r²SCAN, from cells of slightly less and more volume with the shape and atoms relaxed, at 0 K", "program": "dft", "known_error": "In our tests of r²SCAN on three strongly magnetic metals, the net moment's fall with pressure was within 12% of the measured one in two of them, but three times too small in YFe₂, and in 29 crystals whose d ln m/d ln V was 1 or more, another meta-GGA found no magnetic order in half, and typically differed by a factor of two in the rest."}, "caution": "The crystal's structure or ground state is in some doubt; see the notes after the results.", "structure": {"cell": {"a": 3.065, "c": 8.239}, "sites": [["Ti", "1a", 0, 0, 0], ["Ag", "1b", 0, 0, 0.5], ["In", "2h", 0.5, 0.5, 0.2462]], "relaxed_in": "r²SCAN", "starting_structure": "a calculated one from the Alexandria database"}, "values": {"log_moment_slope_with_log_volume": 12.1, "hydrostatic_bulk_modulus_GPa": 90.3}, "ground_state": {"method": "r²SCAN", "program": "dft", "energy_above_hull_meV_per_atom": 63, "magnetic_order": "antiferromagnetic", "kind_of_order_is_decided_in_this_method": false}, "notes_on_the_results": {"notes": ["With 2% less and more volume (steps of 0.02 in ln V), and the shape and atoms relaxed, in the same magnetic order, the pressure changes by +1.91 and −1.70 GPa, which is a bulk modulus of 90.3 GPa. Each 1% of volume changes a by 0.29% and c by 0.42%.", "The integral of the spin density's size, which is 0.10 μB per atom, changes by −23.96% when squeezed and by +24.49% when stretched, so d ln m/d ln V is 12.11.", "The remaining notes are on the crystal's structure and ground state.", "The magnetic order is undecided, since the lowest states are too close to rank with confidence. Only some starts reach its moments, and DFT often gives such a metal moments that the real one lacks, so this one's may not be real."]}, "run_times": {"this_property": ["r²SCAN relaxation in a fixed cell, 6 runs (8 atoms, 528 k-points, spin-polarised): from 8 s (1 step) to 51 s (3 steps) on 16 vCPUs, summing to 2.5 min."]}}